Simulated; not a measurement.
{"step": "AlH2(N(CH3)2)* → AlH(N(CH3)2)* + H*", "face": "NiAl(100)", "about": "Part of a network of reactions for the thermal atomic layer deposition of NiAl on itself. The slab was cut from the crystal at rev-vdW-DF2's lattice (a = 2.881 Å), and is 8.6 Å thick, with its lowest 57% of atoms held and Al outermost. In rev-vdW-DF2 its surface energy is 26% above that of the lowest face that was tried, (110), at chemical potentials midway between those of the film's equilibria with its two neighbouring solids. In rev-vdW-DF2's tests of this slab with Cl, CO and an adatom, a finer k-mesh than the energies' moved an energy of adsorption by up to 0.02 eV (1.4%), a wider cell (where the site was the same) by 0.007 eV (0.4%), and more held layers by 0.03 eV (1.9%), where the percentages are of those energies' mean size.", "method": "Plane-wave PAW DFT in our DFT code. rev-vdW-DF2 made the structures and vibrations, from starts that learned potentials proposed, and r²SCAN+rVV10, optB88-vdW and RPBE are single points on those structures. optB88-vdW is close kin to rev-vdW-DF2, so their agreement shows little, and RPBE has no dispersion, so it binds large fragments too weakly. A star marks what is adsorbed. Each fragment is alone in its cell on a clean face, where a film that grows is crowded and rough. Energies are electronic, with no zero-point energy unless they say so. The slab is Al48Ni36, with its lowest 48 atoms held, in a cell of 1.00 nm² by 25 Å, with a dipole correction. Its k-mesh is 2×2 shifted for structures and 3×3 shifted for energies, which are extrapolated from a Gaussian smearing of 0.2 eV. Each energy had a search for lower electronic states. rev-vdW-DF2's also tested for a magnet, and the other methods have spin only where it found one. Wavenumbers are with the slab held still, so by the reduced mass the stretch of a bond to one of its atoms is too low, by up to about half where that atom is much the lighter. Reactants and products are each at their lowest found, and apart, from runs that aren't among those timed here. Free molecules and solids were relaxed in rev-vdW-DF2 too, in cells and meshes of their own, and each method has one cutoff for them and the slab. Atoms count as bonded within 1.22 times the sum of their covalent radii plus 0.1 Å, and hollows of different stacking aren't told apart.", "search": "The learned potential PET-MAD began 18 scans and 40 guesses with the bonds half made, and refined the lowest, which it also tried at 24 other places. Another learned potential climbed from 32 copies of the lowest tops. DFT tried 3 of the lowest paths, and a lower one may exist. Moves between sites and conformers are taken to be faster than the step. One calculator jumped between all these structures, which is the likely cause of any warning on its trajectory's energy.", "known_errors": ["Against 15 barriers of small molecules on Ru, Rh, Ir and NiAl, derived from measurements (three are those of functionals that match molecular beams, one of them RPBE), the mean absolute error was 0.41 eV (46% of the mean size) in rev-vdW-DF2, 0.50 (55%) in r²SCAN+rVV10, 0.35 (39%) in optB88-vdW and 0.16 (18%) in RPBE. On average rev-vdW-DF2 put the 7 from the gas 0.56 eV (77%) too low, the 5 splittings on the surface 0.29 eV (31%) too low and the 3 recombinations 0.28 eV (22%) too high. In rev-vdW-DF2, 29 differences between them of over 0.2 eV (0.87 on average) were 58% off, and 86% had the right sign. So rev-vdW-DF2 missed our pass mark (0.2 eV and 25%, with differences under 50% off and 85% right in sign). RPBE met it. Trends between faces are barely tested. No measured case had a halogen, a precursor or a large ligand, or was on Mo or a silicide.", "In all 26 whole reactions that were checked against tabulated enthalpies (of metal halides, carbonyls and RuO₄), all four methods put the way from the gaseous precursor to the film too far uphill, by a mean 1.6 to 1.9 eV a molecule (47% to 57% of the mean size). Their spread doesn't show this error, and how it's shared among the steps is unknown.", "A random 162 steps were searched again on PET-MAD alone, about three times as hard and from another seed. In rev-vdW-DF2 its top was over 0.1 eV lower (about 14% of a typical barrier) in 24, and that much higher in 11. Only 10 of the lower ones were converged saddles that lead to the products, and those were at most 0.5 eV lower.", "As a test of the program alone, VASP made r²SCAN+rVV10 single points on the same structures for 1099 steps of smaller fragments without spin. Its barriers differed from our DFT code's by a mean 0.004 eV (0.6% of their mean size), and by at most 0.03."], "outcome": "The top is a saddle that was converged on DFT's forces, with a negative curvature along its mode. DFT relaxations from its two sides gave the structures before and after it. Those could stop at 0.05 eV/Å, so either may be a shelf and no true minimum.", "top_above_the_reactants_eV": {"rev-vdW-DF2": 0.4, "r²SCAN+rVV10": 0.47, "optB88-vdW": 0.4, "RPBE": 0.37, "range": "0.10 eV, 24% of their mean size (0.07 eV without RPBE)"}, "top_above_the_free_molecule_eV": {"rev-vdW-DF2": -2.7, "r²SCAN+rVV10": -2.99, "optB88-vdW": -2.67, "RPBE": -1.68, "range": "1.31 eV, 52% of their mean size (0.32 eV without RPBE)", "signs": "agree"}, "reaction_energy_eV": {"rev-vdW-DF2": 0.07, "r²SCAN+rVV10": 0.13, "optB88-vdW": 0.05, "RPBE": 0.03, "range": "0.10 eV, of values near zero (0.08 eV without RPBE)", "signs": "too near zero to tell"}, "rates": {"about": "By transition-state theory, at kT/h over the highest in free energy of the top and the two sides, with no tunnelling, diffusion or count of equivalent paths. Where two fragments meet, a constant is per site, and is to be multiplied by both coverages. The adsorbate's atoms vibrate harmonically on a rigid slab, with imaginary modes and those under 50 cm⁻¹ raised to that, which understates the entropy of what is loosely bound.", "°C": [200, 300, 400], "forward": {"rev-vdW-DF2_zero_point_change_to_the_top_eV": -0.06, "rev-vdW-DF2_prefactor_over_the_top_at_300_°C_per_s": "1.6e+13", "log10_rate_constant_per_s": {"rev-vdW-DF2": [9.6, 10.3, 10.8], "r²SCAN+rVV10": [8.8, 9.6, 10.2], "optB88-vdW": [9.6, 10.3, 10.8], "RPBE": [9.9, 10.5, 11.0], "range": [1.1, 0.9, 0.8], "range_without_RPBE": [0.8, 0.7, 0.6]}}, "backward": {"rev-vdW-DF2_zero_point_change_to_the_top_eV": -0.03, "rev-vdW-DF2_prefactor_over_the_top_at_300_°C_per_s": "6.7e+12", "log10_rate_constant_per_s": {"rev-vdW-DF2": [9.6, 10.2, 10.6], "r²SCAN+rVV10": [9.5, 10.1, 10.5], "optB88-vdW": [9.4, 10.0, 10.5], "RPBE": [9.4, 10.1, 10.5], "range": [0.2, 0.2, 0.1], "range_without_RPBE": [0.2, 0.2, 0.1]}}, "from_the_gas": {"about": "Of an ideal gas that is trapped at every collision, and then either leaves or takes this step, on 15 sites a nm².", "collisions_per_site_and_s_at_10_Pa": [9400.0, 8600.0, 7900.0], "log10_chance_per_collision": {"rev-vdW-DF2": [0.0, 0.0, 0.0], "r²SCAN+rVV10": [0.0, 0.0, 0.0], "optB88-vdW": [0.0, 0.0, 0.0], "RPBE": [0.0, 0.0, 0.0], "range": [0.0, 0.0, 0.0], "range_without_RPBE": [0.0, 0.0, 0.0]}}}, "in_rev-vdW-DF2": {"apart": {"AlH2(N(CH3)2)*": "Al to 4 Al and 1 Ni; N to 1 Al; H to 1 Al (×2)", "AlH(N(CH3)2)*": "Al to 4 Al and 1 Ni; N to 1 Al; H to 1 Al", "H*": "H to 1 Al"}, "along_the_path": {"before": {"eV_against_the_top_on_the_structures_mesh": -0.39, "parting_Al1–H11_Å": 1.86, "bonded": "Al to 4 Al and 1 Ni; N to 1 Al; H to 1 Al (×2)"}, "top": {"eV_against_the_top_on_the_structures_mesh": 0.0, "parting_Al1–H11_Å": 2.98, "bonded": "Al to 4 Al and 1 Ni; N to 1 Al; H to 1 Al (×2)"}, "after": {"eV_against_the_top_on_the_structures_mesh": -0.07, "parting_Al1–H11_Å": 3.37, "bonded": "Al to 4 Al and 1 Ni; N to 1 Al; H to 2 Al; H to 1 Al"}}, "at_the_top": {"bonds_to_the_slab_Å": {"Al1–Al(s)": [2.54, 2.67, 2.83, 2.87], "Al1–Ni(s)": [2.81], "N6–Al(s)": [2.02], "H11–Al(s)": [1.69], "H12–Al(s)": [1.73]}, "own_bonds_Å": {"Al1–N6": 2.0, "C2–N6": 1.48, "N6–C7": 1.48, "Al1–H12": 1.76}, "bader_charge_e": -1.63, "bader_charges_e": {"Al1": 0.89, "C2": 0.28, "N6": -1.51, "C7": 0.28}, "work_function_eV": {"clean": 4.22, "with_it": 3.69}, "d_band_centre_of_the_bonded_atoms_when_clean_eV": -1.98, "largest_move_of_a_slab_atom_Å": 0.26, "wavenumbers_cm-1": "438i 100 126 148 174 212 215 238 259 293 346 437 497 597 670 886 1011 1076 1088 1135 1200 1207 1287 1385 1413 1416 1432 1435 1448 1453 2891 2903 2949 2955 3004 3014", "structure_Å": "Al1 0.00 0.00 1.68; C2 1.94 1.87 2.84; H3 2.98 2.24 2.87; H4 1.32 2.63 2.35; H5 1.58 1.75 3.88; N6 1.86 0.57 2.13; C7 2.64 -0.42 2.92; H8 3.69 -0.08 3.01; H9 2.21 -0.52 3.93; H10 2.63 -1.40 2.43; H11 -1.03 2.78 1.39; H12 0.47 -1.70 1.69; Ni(s) 0.24 0.17 -1.12; Al(s) -0.26 2.30 -0.03; Al(s) 2.29 0.63 0.15; Al(s) -1.95 -0.17 0.05; Al(s) 0.68 -1.96 -0.01"}}, "notes": ["No barrier was sought between the gas and its adsorbed state."], "run_times": ["a search for a fragment's poses with the learned potential PET-MAD (96 atoms): 478 s on 16 vCPUs (Intel Xeon).", "a search for a step's saddles with the learned potential PET-MAD (96 atoms): 441 s on 16 vCPUs (Intel Xeon).", "rev-vdW-DF2 search for a saddle and its ends in our DFT code, with the learned potential PET-MAD choosing the steps (96 atoms): 476 s on 16 vCPUs (AMD EPYC).", "rev-vdW-DF2 relaxation of a slab in our DFT code (84 atoms): 53 s on 16 vCPUs (Intel Xeon).", "rev-vdW-DF2 single point on a slab in our DFT code, with a search for lower electronic states, 3 runs (84 to 96 atoms): 25 to 516 s each on 16 vCPUs (AMD EPYC, Intel Xeon).", "r²SCAN+rVV10 single point on a slab in our DFT code, with a search for lower electronic states, 2 runs (84 to 96 atoms): 122 to 214 s each on 16 vCPUs (AMD EPYC, Intel Xeon).", "optB88-vdW single point on a slab in our DFT code, with a search for lower electronic states, 2 runs (84 to 96 atoms): 37 to 43 s each on 16 vCPUs (AMD EPYC).", "RPBE single point on a slab in our DFT code, with a search for lower electronic states, 2 runs (84 to 96 atoms): 27 to 58 s each on 16 vCPUs (AMD EPYC, Intel Xeon).", "searches for saddles and their ends with a learned potential, and not DFT (96 atoms): 7 s on one shared H100.", "rev-vdW-DF2 force constants of an adsorbate by finite differences in our DFT code, 2 runs (96 atoms): 583 to 688 s each on 16 vCPUs (Intel Xeon)."]}